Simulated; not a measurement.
{"formula": "Tl3YI6", "space_group": "C2", "property": "refractive index and optical absorption", "method": {"name": "r²SCAN+rVV10 by independent particles, moved to HSE06's gap, without excitons, local fields, phonons or spin–orbit coupling", "program": "dft", "known_error": "In our tests on 54 crystals with direct gaps over 1.2 eV, it missed the refractive index measured below the gap by 3% on average, while Abbe numbers were about a quarter too high, and absorption near the edge was often only half the measured."}, "notes": ["If p, d or f levels of Tl and I form a band edge, spin–orbit coupling mixes them, which can brighten a weak or forbidden transition, though not one that parity forbids.", "The onsets share the error of HSE06's gap. In our tests on ten halides of Tl or Pb, HSE06 without spin–orbit coupling missed the measured gap by 0.3 eV on average, either way.", "In our tests on five halides of Tl or Pb, HSE06's gap with the coupling was 0.4 to 1.0 eV narrower than the measured one.", "Coordinates of k are in the reciprocal axes of the conventional cell.", "The remaining notes are on the crystal's structure and ground state.", "The gap of a halide in r²SCAN+rVV10 is typically 25 to 35% too narrow, by our tests.", "With spin–orbit coupling a gap in r²SCAN+rVV10 is usually too narrow, so it needn't be nearer the real one than the gap without."], "caution": "Some of these results are doubtful; see the notes after them.", "structure": {"cell": {"a": 8.304, "b": 14.623, "c": 7.904, "beta": 112.82}, "sites": [["Tl", "2a", 0, 0, 0], ["Tl", "2a", 0, 0.3413, 0], ["Tl", "2b", 0, 0.8461, 0.5], ["Y", "2a", 0, 0.6691, 0], ["I", "4c", 0.2145, 0.6677, 0.763], ["I", "4c", 0.2436, 0.8137, 0.2461], ["I", "4c", 0.2358, 0.5255, 0.2515]], "relaxed_in": "r²SCAN+rVV10", "starting_structure": "a calculated one, made by putting other elements into a structure from the Materials Project or the Crystallography Open Database and relaxing it with the learned potential PET-OMat"}, "values": {"refractive_index_at_long_wavelengths": 2.2, "electronic_permittivity": 4.84, "refractive_index_at_589_nm": 2.33, "refractive_index_at_589_nm_by_polarisation": {"at 35° from c": 2.25, "at 13° from a": 2.35, "along b": 2.38}, "birefringence_at_long_wavelengths": 0.098, "birefringence_at_589_nm": 0.127, "abbe_number": 12, "onset_of_direct_absorption_at_1_per_μm_eV": 3.7, "onset_above_band_gap_eV": 0.43, "onset_of_direct_absorption_at_10_per_μm_eV": 3.8, "direct_absorption_at_589_nm_per_μm": 0, "efficiency_of_an_ideal_solar_cell_0.5_μm_thick_by_direct_absorption_percent": 0.7}, "ground_state": {"method": "r²SCAN+rVV10", "program": "dft", "energy_above_hull_meV_per_atom": 42, "magnetic_order": "none"}, "notes_on_the_results": {"notes": ["Every transition is moved up by 0.39 eV, which makes the least direct gap 3.48 eV, as in HSE06. The band gap in HSE06 is 3.27 eV, and without phonons nothing is absorbed between the two.", "The transition across r²SCAN+rVV10's least direct gap, at the zone-boundary point k = (0, 1, 0), is weak: its Kane energy 2|p|²/m is 0.23 eV, as a mean over polarisations. The first transition at that point whose mean Kane energy is 1 eV or more lies 0.24 eV higher.", "The polarisations' onsets lie close together: their spread, from where one reaches 1 per μm to where all do, is 0.08 eV.", "Up to 10 eV, the mean ε₂, smoothed by 0.1 eV, has a peak of 9.2 at 5.5 eV.", "Spin–orbit coupling, which is left out, narrows the least direct gap by 0.41 eV, and may move the onsets by as much. A solar cell's efficiency could be far from this one.", "The remaining notes are on the crystal's structure and ground state.", "Another structure of this formula, one built by analogy with a form of Tl₃BiI₆, in space group P2_1/c, lies 34 meV per atom below the crystal."]}, "run_times": {"this_property": ["HSE06 single point with band energies (10 atoms, 3×3×3 k-mesh, bands at 8 k-points): 50 s on 16 vCPUs (Intel Xeon).", "r²SCAN+rVV10 single point with independent-particle optics (10 atoms, 40 k-points, 154 bands, k·p interpolation between the k-points): 2.3 min on 4 vCPUs (Intel Xeon).", "r²SCAN+rVV10 single point with independent-particle optics (10 atoms, 40 k-points, 1 k-point for the optics, 33 empty bands): 77 s on 4 vCPUs (Intel Xeon).", "Together these used 28 vCPU-minutes."]}}